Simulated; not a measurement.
{"formula": "Ag5MgCl12", "space_group": "C2/m", "property": "relaxed structure and formation energy", "method": {"name": "r²SCAN+rVV10", "program": "dft", "known_error": "On layered crystals in our tests, it missed measured formation enthalpies by 0.08 eV per atom and volumes by 1.9% on average. Its competing phases and elements may have used any of our builds. Put on one zero, their energies agreed within 0.13 meV per atom in nine of ten, but about one magnetic run in fifty ended in another state."}, "notes": ["The hull is built from a list of measured and predicted phases of these elements, in the same method. Most of those were relaxed by a learned potential and then loosely by DFT, which in a few left the potential's cell as it was.", "In our tests the cohesive energies of 22 transition metals missed by 0.4 eV per atom on average, and a compound carries its elements' errors in proportion.", "A label such as Ag1 counts that element's sites, in the structure's order.", "The formation energy is relative to fcc Ag, hcp Mg and Cl₂ molecules.", "Our list of phases has no other structure of this formula, so none was compared.", "Without a U, the gap in r²SCAN+rVV10 of a compound with moments on an open d shell can be several times too narrow.", "r²SCAN+rVV10 can choose the wrong magnetic order, or give one to a crystal that really has none."], "caution": "Some of these results are doubtful; see the notes after them.", "values": {"formation_energy_eV_per_atom": -0.805, "energy_above_hull_meV_per_atom": 46, "cohesive_energy_eV_per_atom": 2.66, "band_gap_eV": 0.09, "density_g_per_cm3": 3.94, "volume_Å3_per_atom": 23.14, "magnetic_order": "ferrimagnetic", "kind_of_order_is_decided_in_this_method": false, "net_moment_μB_per_formula_unit": 1.0, "dimensions_of_bonding": 2, "is_polar": false, "nearest_neighbours_Å": {"Ag–Cl": 2.42, "Mg–Cl": 2.44}, "neighbours": {"Ag1": "6 Cl (2 at 2.42 and 4 at 2.71 Å, the nearest two 180° apart) [AgCl₆ octahedron, uneven bonds]", "Ag2 and Ag3": "6 Cl at 2.42 to 2.76 Å [AgCl₆ octahedron, uneven bonds, angles 80 to 94°]", "Mg": "6 Cl (2 at 2.44 and 4 at 2.54 Å) [MgCl₆ octahedron]", "Cl1": "1 Mg at 2.44 Å and 2 Ag at 2.66 Å", "Cl2 and Cl3": "3 Ag at 2.42 to 2.71 Å", "Cl4": "2 Ag at 2.44 and 2.76 Å and 1 Mg at 2.54 Å"}, "shortest_distances_of_other_pairs_Å": {"Ag–Mg": 3.67, "Ag–Ag": 3.7}, "lowest_mixture_of_other_formulas": [{"formula": "Ag3Cl5", "space_group": "C2/m", "share_of_atoms": 0.741, "formation_energy_eV_per_atom": -0.621, "structure_is_by_analogy": true}, {"formula": "MgCl2", "space_group": "R-3m", "share_of_atoms": 0.167, "formation_energy_eV_per_atom": -2.229, "structure_is_from": "the Materials Project"}, {"formula": "Cl2", "space_group": "Cmce", "share_of_atoms": 0.093, "formation_energy_eV_per_atom": -0.207, "structure_is_from": "the Materials Project"}], "energy_above_that_mixture_meV_per_atom": 46}, "structure": {"cell": {"a": 6.313, "b": 11.602, "c": 11.61, "beta": 101.58}, "sites": [["Ag", "2a", 0, 0, 0], ["Ag", "4g", 0, 0.3332, 0], ["Ag", "4h", 0, 0.1606, 0.5], ["Mg", "2d", 0, 0.5, 0.5], ["Cl", "4i", 0.2385, 0, 0.6293], ["Cl", "4i", 0.3539, 0, 0.127], ["Cl", "8j", 0.1459, 0.1672, 0.8729], ["Cl", "8j", 0.2244, 0.3428, 0.6197]], "relaxed_in": "r²SCAN+rVV10", "before_relaxation": {"source": "a calculated one from the Alexandria database", "space_group": "C2/m", "cell": {"a": 6.414, "b": 11.955, "c": 12.583, "beta": 92.76}, "sites": [["Ag", "2a", 0, 0, 0], ["Ag", "4g", 0, 0.3332, 0], ["Ag", "4h", 0, 0.1578, 0.5], ["Mg", "2d", 0, 0.5, 0.5], ["Cl", "4i", 0.2064, 0, 0.6191], ["Cl", "4i", 0.3168, 0, 0.1147], ["Cl", "8j", 0.1834, 0.167, 0.8852], ["Cl", "8j", 0.1908, 0.3449, 0.6072]]}}, "notes_on_the_results": {"notes": ["DFT reaches this structure both by itself and after a learned potential has taken the relaxation's first steps. No distortion of lower symmetry was looked for, except any that an order of spins or orbitals brings, so the crystal may be unstable against one.", "Through their 6 Cl, Ag1 and Ag2 each share edges with 6 Ag. Through its 6 Cl, Ag3 shares edges with 3 Ag and 3 Mg. Through its 6 Cl, Mg shares edges with 6 Ag.", "The strongest bonds, judged by their lengths, form layers, and the shortest contact between those is Cl–Cl at 3.42 Å.", "The magnetic order is undecided, since the lowest states are too close to rank with confidence.", "Whether the band gap is direct is left open, since the calculated cell is nearly 3 copies of a smaller one, whose bands it folds together."]}, "run_times": {"relaxation_and_ground_state": ["The learned potential PET-MAD, first guess at the structure, which DFT may not use (18 atoms): 18 s on 4 vCPUs (AMD EPYC).", "r²SCAN+rVV10 single point, 41 runs: from 8 s (18 atoms, 48 k-points, light settings) to 61 s (36 atoms, 24 k-points, spin-polarised, light settings) on 16 vCPUs (Intel Xeon), summing to 14 min.", "r²SCAN+rVV10 relaxation, 7 runs (spin-polarised): from 19 s (18 atoms, 40 k-points, 2 steps) to 3.5 min (36 atoms, 128 k-points, 6 steps) on 16 vCPUs (Intel Xeon), summing to 8.3 min.", "r²SCAN+rVV10 single point with band energies, 3 runs (18 atoms, 256 k-points, spin-polarised): from 42 s (bands at 11 k-points) to 80 s (bands at 120 k-points) on 16 vCPUs (Intel Xeon), summing to 3.3 min.", "Together these used 6.9 vCPU-hours."]}}